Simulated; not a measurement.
{"material": "amorphous Ta₈₃Hf₁₇ oxide", "family": "optical oxide films and glasses", "design": {"base": "Ta", "second": "Hf", "second_percent": 17, "third": null, "third_percent": 0, "fourth": null, "fourth_percent": 0}, "nominal_atomic_percent": {"Hf": 4.98, "O": 70.72, "Ta": 24.3}, "method": "One cell of this glass, which learned potentials quenched from the melt and DFT then relaxed. One cell's values scatter about the glass's. Springs kept the hot anions from pairing. So fast a quench leaves more disorder than a real glass has, and the composition may really crystallise or unmix. VASP then calculated the cells in r²SCAN+rVV10 at one k-point, without spin. A cell counts as relaxed if no force is over 0.15 eV/Å. A learned potential proposes how the ions follow a strain or a field, and directions in which it slides are pinned. That can leave one cell's modulus a fifth too high. The moduli are Voigt's averages, an upper bound. Neighbours are counted within 1.32 times the cation's usual distance to its three nearest anions, and their means are over the cations. The mean bond length averages each kind of bond's median. The formation energy is from the elements' crystals and molecules, whose runs had their own cutoff and k-meshes, with no correction. The electrons' responses are plain r²SCAN's. The spectrum is of independent electrons on a finer mesh, with the empty bands raised by HSE06's shift. Tauc's line is fitted where α is 30,000 to 200,000 per cm, and no gap is given where it ends well below the cells' lowest transitions. The index is at 633 nm, from ε∞ in a finite field, with that spectrum's dispersion.", "check_against_measurements": {"summary": "Against measurements on dense films and bulk glasses of oxides and oxynitrides, this method's mean error, and its root-mean-square error in a change, were: density 1% low and 5% (45 cases); Young's modulus 18% low and 21% (29 cases); index 1% high and 3% (34 cases); dielectric constant κ 3% low and 37% (76 cases); Tauc gap 13% low and 23% (31 cases, and 1 with no value). Over amorphous materials of all sorts, they were 1% high and 2% for 50 bond lengths, and 1% high and 13% for 53 coordination numbers. No formation energy or thermal conductivity was compared.", "properties": {"density": {"bar": "met", "least_change_taken_as_resolved": "12%"}, "Young's modulus": {"bar": "missed, with an error in a change of 21% (23% among films), against a bar of 11% and 64% for predicting no change", "least_change_taken_as_resolved": "26%"}, "refractive index": {"bar": "missed, with an error in a change of 4.1% among films, against a bar of 3.5% and 19% for predicting no change", "least_change_taken_as_resolved": "7%"}, "dielectric constant κ": {"bar": "missed, with an error in a change of 37% (45% among films), against a bar of 15% and 90% for predicting no change", "least_change_taken_as_resolved": "57%"}, "Tauc gap": {"bar": "missed, with an error in a change of 23%, against a bar of 9% and 39% for predicting no change", "least_change_taken_as_resolved": "26%"}, "mean bond length": {"bar": "missed, with an error in a change of 2.7% among films, against a bar of 2% and 22% for predicting no change", "least_change_taken_as_resolved": "4%"}, "mean coordination number": {"bar": "missed, with an error in a change of 13% (15% among films), against a bar of 10% and 69% for predicting no change", "least_change_taken_as_resolved": "17%"}}}, "atoms_in_the_cell": {"Hf": 5, "O": 70, "Ta": 24}, "density_g_per_cm3": 7.824, "youngs_modulus_gpa": 86.35, "mean_coordination": 5.655, "mean_bond_length_angstrom": 1.985, "formation_energy_ev_per_atom": -3.138, "static_dielectric_constant": 21.355, "refractive_index": 2.111, "tauc_gap_ev": 4.661, "bulk_modulus_gpa": 68.355, "shear_modulus_gpa": 33.483, "electronic_dielectric_constant": 4.279, "hse06_gap_between_levels_at_gamma_ev": 4.64, "failures": [], "structure_from_the_learned_potential": {"cubic_cell_side_angstrom": 11.122, "positions_angstrom": {"Hf": [[2.01, 5.844, 0.322], [1.741, 2.735, 10.39], [4.641, 6.317, 9.535], [4.245, 3.939, 6.58], [10.232, 5.406, 5.355]], "O": [[1.636, 6.769, 2.023], [3.002, 3.072, 3.048], [10.406, 3.457, 5.969], [0.744, 5.359, 6.849], [3.528, 10.492, 8.838], [6.528, 6.226, 8.306], [8.95, 1.551, 4.061], [5.173, 2.061, 4.461], [9.707, 11.06, 0.907], [0.262, 6.536, 10.833], [9.803, 9.673, 9.159], [0.622, 9.312, 11.078], [4.541, 9.564, 5.495], [6.806, 10.829, 4.8], [8.672, 10.988, 6.71], [2.978, 0.271, 4.239], [5.677, 3.103, 7.608], [9.245, 5.209, 3.62], [9.039, 6.907, 9.358], [8.623, 3.07, 1.51], [4.719, 10.413, 0.047], [2.375, 0.303, 1.507], [5.18, 2.186, 1.664], [10.333, 10.772, 5.06], [6.383, 6.937, 10.881], [8.137, 4.064, 9.129], [6.864, 6.275, 2.478], [8.166, 2.335, 6.812], [8.446, 5.384, 0.54], [4.935, 8.226, 8.96], [2.171, 8.843, 4.271], [10.989, 1.812, 1.993], [6.154, 2.255, 10.222], [7.491, 8.756, 7.834], [4.927, 4.638, 1.617], [0.519, 10.272, 2.782], [5.661, 7.098, 5.856], [0.597, 4.544, 3.821], [9.198, 8.466, 0.431], [0.765, 1.081, 10.68], [7.477, 0.475, 1.606], [4.926, 10.882, 2.812], [6.228, 11.063, 8.233], [3.306, 4.361, 10.461], [4.522, 7.592, 3.244], [10.959, 7.161, 4.726], [2.722, 6.302, 4.768], [11.04, 1.539, 7.241], [2.392, 3.265, 6.272], [8.179, 8.319, 5.37], [1.598, 10.635, 6.417], [1.343, 3.892, 1.004], [2.198, 1.981, 8.421], [7.203, 9.937, 10.316], [2.534, 6.661, 9.538], [8.671, 5.963, 6.454], [3.945, 6.829, 0.435], [3.565, 1.907, 10.915], [8.655, 9.673, 2.956], [8.424, 1.13, 9.14], [4.191, 0.92, 6.498], [0.814, 1.664, 4.327], [6.379, 8.832, 1.566], [2.857, 7.854, 6.773], [0.435, 7.771, 8.392], [3.745, 5.447, 7.737], [4.748, 4.672, 4.817], [5.812, 4.717, 10.158], [6.841, 3.72, 3.298], [0.712, 3.887, 9.055]], "Ta": [[7.212, 2.545, 8.617], [9.048, 1.42, 2.155], [4.915, 0.188, 4.68], [8.045, 4.778, 2.344], [7.97, 9.767, 1.073], [4.065, 7.824, 5.143], [2.784, 0.414, 7.525], [4.89, 3.38, 0.049], [7.705, 5.778, 9.999], [10.49, 8.033, 10.124], [1.14, 3.055, 2.939], [8.259, 10.46, 8.533], [4.172, 0.545, 1.282], [1.449, 7.194, 3.811], [9.598, 1.553, 5.959], [1.211, 10.883, 4.457], [8.502, 10.002, 4.775], [0.817, 3.26, 7.285], [0.529, 10.886, 0.918], [7.301, 7.204, 6.835], [5.339, 9.95, 9.418], [5.477, 7.18, 1.622], [1.817, 6.718, 7.781], [4.927, 3.566, 3.321]]}}, "structure_relaxed_by_dft": {"cubic_cell_side_angstrom": 11.049, "positions_angstrom": {"Hf": [[1.905, 5.817, 0.336], [1.667, 2.707, 10.355], [4.515, 6.25, 9.526], [4.136, 3.809, 6.562], [10.045, 5.437, 5.404]], "O": [[1.519, 6.758, 2.023], [3.008, 3.119, 3.086], [10.266, 3.457, 5.887], [0.644, 5.306, 6.815], [3.762, 10.529, 8.57], [6.338, 6.214, 8.285], [8.892, 1.543, 3.988], [5.339, 1.993, 4.348], [9.689, 10.924, 0.913], [0.122, 6.374, 10.721], [9.822, 9.564, 9.004], [0.606, 9.099, 10.927], [4.444, 9.599, 5.548], [6.787, 10.67, 4.774], [8.644, 10.926, 6.656], [2.993, 0.28, 4.059], [5.565, 3.092, 7.679], [9.289, 5.209, 3.563], [8.807, 6.904, 9.078], [8.639, 3.092, 1.425], [4.897, 10.354, 10.912], [2.5, 10.971, 1.307], [5.089, 2.159, 1.7], [10.3, 10.724, 4.994], [6.278, 6.827, 10.839], [7.985, 3.96, 9.083], [6.876, 6.275, 2.472], [8.035, 2.311, 6.772], [8.446, 5.426, 0.468], [4.754, 8.168, 9.029], [2.142, 8.691, 4.273], [10.992, 1.821, 1.99], [6.119, 2.205, 10.292], [7.031, 8.96, 7.901], [4.928, 4.657, 1.629], [0.545, 10.169, 2.733], [5.651, 7.167, 5.854], [0.704, 4.695, 3.846], [9.101, 8.345, 0.375], [0.786, 0.989, 10.59], [7.468, 0.462, 1.605], [4.984, 10.73, 2.724], [6.356, 0.351, 8.266], [3.228, 4.33, 10.423], [4.495, 7.535, 3.269], [10.856, 7.164, 4.813], [2.75, 6.223, 4.863], [10.938, 1.528, 7.175], [2.255, 3.241, 6.172], [8.299, 8.321, 5.643], [1.657, 10.596, 6.323], [1.305, 3.888, 1.054], [2.214, 2.051, 8.383], [7.298, 9.935, 10.225], [2.427, 6.62, 9.499], [8.419, 5.881, 6.417], [3.83, 6.762, 0.483], [3.485, 1.875, 10.906], [8.595, 9.436, 2.963], [8.617, 1.202, 9.155], [4.127, 1.168, 6.322], [0.839, 1.682, 4.312], [6.312, 8.761, 1.518], [2.866, 7.852, 6.807], [0.369, 7.633, 8.286], [3.597, 5.34, 7.706], [4.778, 4.563, 4.872], [5.726, 4.659, 10.095], [6.888, 3.737, 3.231], [0.611, 3.851, 9.055]], "Ta": [[7.053, 2.348, 8.59], [9.06, 1.439, 2.081], [4.921, 0.163, 4.56], [8.087, 4.813, 2.271], [7.934, 9.665, 1.095], [3.983, 7.836, 5.132], [2.813, 0.519, 7.409], [4.818, 3.357, 0.099], [7.592, 5.659, 9.871], [10.334, 7.877, 9.971], [1.163, 3.124, 2.986], [8.339, 10.526, 8.529], [4.247, 0.439, 1.153], [1.398, 6.989, 3.855], [9.483, 1.587, 5.894], [1.234, 10.814, 4.392], [8.514, 9.905, 4.772], [0.735, 3.264, 7.257], [0.588, 10.663, 0.845], [7.19, 7.246, 6.925], [5.508, 9.844, 9.166], [5.421, 7.092, 1.606], [1.812, 6.632, 7.704], [4.997, 3.531, 3.315]]}}, "run_times": ["melt and quench on the learned potential PET-MAD-S 1.6, 4 runs (99 atoms): 4,277 to 4,806 s each on 4 vCPUs (Intel Xeon).", "r²SCAN+rVV10 relaxation in VASP, 6 runs (99 atoms): 412 to 3,359 s each on 16 vCPUs (AMD EPYC, Intel Xeon).", "r²SCAN response to a field in VASP, 4 runs (99 atoms): 1,517 to 3,330 s each on 16 vCPUs (AMD EPYC, Intel Xeon).", "r²SCAN+rVV10 force constants in VASP, 4 runs (99 atoms): 462 to 1,055 s each on 16 vCPUs (AMD EPYC, Intel Xeon).", "r²SCAN+rVV10 elastic constants in VASP, 6 runs (99 atoms): 957 to 1,702 s each on 16 vCPUs (AMD EPYC, Intel Xeon).", "HSE06 levels in VASP, 4 runs (99 atoms): 189 to 361 s each on 16 vCPUs (AMD EPYC, Intel Xeon).", "r²SCAN optical spectrum in VASP, 4 runs (99 atoms): 473 to 1,021 s each on 16 vCPUs (AMD EPYC, Intel Xeon).", "melt and quench on the learned potential PET-MAD-S 1.6 (with VASP's single points, to correct its pressure), 2 runs (99 atoms): 7,212 to 7,788 s each on 4 vCPUs (AMD EPYC, Intel Xeon)."]}